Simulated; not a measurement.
{"formula": "KPbVO5", "space_group": "C2/c", "property": "effective masses", "method": {"name": "r²SCAN without spin–orbit coupling or phonons, as the bare bands' conductivity masses, averaged over each edge's carriers at 300 K", "program": "The DFT code and BoltzTraP2 26.3.1", "known_error": "We have no test on bands as narrow as its holes', whose masses depend strongly on the functional, and whose real carriers often hop as small polarons, while in our tests the electrons' masses of 12 semiconductors were 8% off HSE06's."}, "notes": ["A carrier's mass is the harmonic mean over directions.", "The distance to the next band is the least at one k-point, among the states within 0.1 eV of the edge.", "Spin–orbit coupling on its heavy atoms can change the masses markedly.", "Coordinates of k are in the reciprocal axes of the conventional cell.", "The remaining notes are on the crystal's structure and ground state.", "The gap in r²SCAN is typically 20 to 30% too narrow, by our tests."], "values": {"electron_mass_mₑ": 0.95, "electron_masses_by_direction_mₑ": {"along c": 0.55, "along b": 1.1, "normal to the bc plane": 2.5}, "electron_density_of_states_mass_mₑ": 1.1, "effective_density_of_conduction_states_at_300_K_per_cm3": 3e+19, "conduction_bottom_at": "zone-boundary point k = (0, 1, 0)", "distance_to_the_next_conduction_band_eV": 2.16, "hole_mass_mₑ": 4.2, "hole_masses_by_direction_mₑ": {"at 13° from c": 2.2, "at 13° from the normal to the bc plane": 5.3, "along b": 13}, "hole_density_of_states_mass_mₑ": 6.8, "effective_density_of_valence_states_at_300_K_per_cm3": 4.4e+20, "valence_top_at": "zone-boundary point k = (0.5, 0.5, 0)", "distance_to_the_next_valence_band_eV": 0.03}, "structure": {"cell": {"a": 7.248, "b": 9.79, "c": 7.503, "beta": 114.09}, "sites": [["K", "4e", 0, 0.3416, 0.25], ["Pb", "4a", 0, 0, 0], ["V", "4e", 0, 0.6877, 0.25], ["O", "4e", 0, 0.0824, 0.25], ["O", "8f", 0.098, 0.2089, 0.625], ["O", "8f", 0.1825, 0.4173, 0.9088]], "relaxed_in": "r²SCAN", "starting_structure": "a calculated one from the Alexandria database"}, "ground_state": {"method": "r²SCAN", "program": "dft", "energy_above_hull_meV_per_atom": 22, "magnetic_order": "none"}, "run_times": {"this_property": ["r²SCAN single point with band energies, 5 runs (16 atoms, 45 k-points): from 9 s (bands at 259 k-points) to 23 s (bands at 320 k-points) on 16 vCPUs, summing to 74 s.", "BoltzTraP2, band interpolation and Boltzmann transport (16 atoms, 7 bands, 579 irreducible k-points): 6 s on 4 vCPUs (Intel Xeon).", "Together these used 20 vCPU-minutes."]}}